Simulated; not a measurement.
{"formula": "Mg3Al2Si3O12", "space_group": "Ia-3d", "property": "the elastic constants, and the bulk, shear and Young's moduli", "method": {"name": "small strains, starting from the crystal as relaxed in r²SCAN", "program": "VASP 6.6.1", "run_in": "r²SCAN", "as_run": ["VASP strained the relaxed crystal, in r²SCAN."], "in_general": "The cell is strained slightly along each independent direction, its atoms are relaxed, and the elastic constants are read from the stresses, in the ground state's own method and magnetic order. The moduli are Hill's means for a dense polycrystal at 0 K. They say how a perfect crystal gives at first, and nothing of when it yields or breaks. Our DFT code, VASP or ABINIT gives the forces and stresses, and our own scripts fit the constants to them. Outside our DFT code they also relax the atoms, and they correct VASP's stress for its cutoff."}, "notes": ["VASP strained the relaxed crystal, in r²SCAN."], "structure": {"cell": {"a": 11.438}, "sites": [["Mg", "24c", 0.125, 0, 0.25], ["Al", "16a", 0, 0, 0], ["Si", "24d", 0.375, 0, 0.25], ["O", "96h", 0.0328, 0.5508, 0.3467]], "relaxed_in": "r²SCAN", "starting_structure": "a measured one from the Crystallography Open Database"}, "values": {"bulk_modulus_in_GPa": 176, "shear_modulus_in_GPa": 94, "Young's_modulus_in_GPa": 239}, "notes_on_the_results": {"notes": ["Elastic constants in GPa (atoms relaxed under strains of about 1%): C₁₁ = 302, C₁₂ = 112, C₄₄ = 92.9.", "A polycrystal, by Hill's mean: bulk modulus 176 GPa, shear modulus 93.8 GPa, Young's modulus 239 GPa, Poisson's ratio 0.27."]}, "run_times": {"this_calculation": ["The learned potential PET-OMat, finite-difference Hessian to precondition DFT's relaxation, 3 runs (80 atoms): 13 to 23 s each on 4 vCPUs (AMD EPYC), summing to 58 s.", "VASP, r²SCAN relaxation in a fixed cell for the elastic constants, 3 runs (80 atoms, 3×3×3 k-mesh): from 6.1 min (1 step) to 60 min (4 steps) on 16 vCPUs (AMD EPYC), summing to 1.7 h.", "Together these used 27 vCPU-hours."]}}